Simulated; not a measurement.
{"formula": "Sc4CoRh2Ga", "space_group": "R-3m", "property": "magnetic moments under pressure", "method": {"name": "r²SCAN, from cells of slightly less and more volume with the shape and atoms relaxed, at 0 K", "program": "dft", "known_error": "In our tests of r²SCAN on three strongly magnetic metals, the net moment's fall with pressure was within 12% of the measured one in two of them, but three times too small in YFe₂, and in 29 crystals whose d ln m/d ln V was 1 or more, another meta-GGA found no magnetic order in half, and typically differed by a factor of two in the rest."}, "notes": ["The remaining notes are on the crystal's structure and ground state.", "r²SCAN puts the magnetic metals Cr, Fe and Co too low in energy beside many of their compounds, so one that has been made can seem unstable, most of all where that element is among its competing phases.", "r²SCAN can give a metal moments that are too large, or that the real one lacks, and can choose the wrong order."], "values": {"log_moment_slope_with_log_volume": 1.62, "hydrostatic_bulk_modulus_GPa": 118}, "structure": {"cell": {"a": 4.572, "c": 22.479}, "sites": [["Sc", "6c", 0, 0, 0.1209], ["Sc", "6c", 0, 0, 0.3717], ["Co", "3a", 0, 0, 0], ["Rh", "6c", 0, 0, 0.2497], ["Ga", "3b", 0, 0, 0.5]], "relaxed_in": "r²SCAN", "starting_structure": "a calculated one from the Alexandria database"}, "ground_state": {"method": "r²SCAN", "program": "dft", "energy_above_hull_meV_per_atom": 55, "magnetic_order": "antiferromagnetic"}, "notes_on_the_results": {"notes": ["With 2% less and more volume (steps of 0.02 in ln V), and the shape and atoms relaxed, in the same magnetic order, the pressure changes by +2.45 and −2.26 GPa, which is a bulk modulus of 118 GPa. Each 1% of volume changes a by 0.33% and c by 0.35%.", "The integral of the spin density's size, which is 0.39 μB per atom, changes by −3.28% when squeezed and by +3.22% when stretched, so d ln m/d ln V is 1.62."]}, "run_times": {"this_property": ["r²SCAN relaxation in a fixed cell, 5 runs (16 atoms, 432 k-points, spin-polarised): from 14 s (1 step) to 1.8 min (4 steps) on 16 vCPUs, summing to 4.9 min."]}}